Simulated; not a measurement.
{"conductor": "TiSi (FeB type)", "space_group": "Pnma (62)", "shape": "a free-standing wire along [010]", "atoms_in_the_bare_cut's_repeat": "Ti18Si18", "nominal_diameter_nm_at_r²SCAN's_lattice": 1.36, "series": ["The wires of TiSi (FeB type) along [010]", "Conductors' bare wires of about 1.25 nm in diameter"], "about": "The ballistic conductance counts the channels that are open along the current, with the atoms at rest. It's the most that this perfect periodic structure could pass, with ideal contacts, and isn't a resistivity: a real line conducts far less once it's longer than a mean free path, and roughness can scatter its surface's states most.", "method": "Plane-wave PAW DFT in VASP, in r²SCAN, PBEsol and RPBE, at 450 eV, with the datasets Si and Ti_pv, about 11 Å of vacuum and no dipole correction. The structure is r²SCAN's, and in PBEsol and RPBE it's scaled evenly to that method's own bulk volume, without being relaxed again. The self-consistent run, which gives the work function, has a Gaussian smearing of 0.06 eV, and k-points that span 60 Å or more. In its fixed potential we took the bands and their slopes at 54 k-points in r²SCAN, on a mesh that is 3 times as fine near the Fermi level. Our own script then continued each level linearly across its cell of that mesh, found the chemical potential at 300 K, and averaged the number of open channels over the electrons' energies. The bulk's values are calculated likewise, along the same direction. The nominal diameter and cross-section are those of a cylinder that holds the conductor's atoms at the bulk's mean volume for an atom. The excess energy is at 0 K, over as much of the bulk crystal as its atoms make. 1 fΩ m² is 10⁻¹⁵ Ω m², and one quantum is 77.5 µS.", "structure_found_by": "Of the round cuts of about this diameter through the crystal, we took the one that breaks the fewest bonds for its girth and keeps near the formula, by a count of bonds and not by DFT. It keeps r²SCAN's bulk lattice along its axis, in the shortest repeat. PBEsol relaxed all its atoms, both as cut and from a shaken start with no symmetry. The shaken one ended no lower, to within 10 meV, so r²SCAN then relaxed the other. Longer repeats and other packings weren't searched, so it needn't be the lowest form, and a real wire might reconstruct or break up. r²SCAN's relaxation has 0.1 eV of smearing, and k-points that span 80 Å or more. With those it also tried a start with parallel moments and one with mixed signs. The cell is 0.313 eV lower with moments, so it was relaxed again with them. r²SCAN's final run at that structure had a largest moment of 1.14 μB and a conductance along [010] of 0.237 per fΩ m². It started from the relaxation's moments on the atoms, which needn't restart the relaxation's state. Another start ended 14 meV lower, with a largest moment of 1.26 μB and a conductance along [010] of 0.186 per fΩ m². We then relaxed it once more, from that other start, with the final run's settings, and with each stage taking the last one's density. It then lay 14 meV below the first of those two states. The results are all at this last structure, where the other methods start from its moments, and take a start from larger ones only if it ends over 3 meV lower. Another magnetic order may be lower still.", "tests": "Our sums gave free electrons' exact conductance within 1% in one, two and three dimensions, but they can miscount at a node or a small gap, usually upwards, unless the mesh there is very fine. Several metals' bulk conductances are within about 1% of those that a second code, our DFT code, gave by another method, and CoSi's and CuAl2's within 3%. A finer mesh moved most tested bulks' by at most about 1%. In six wires, of Cu, Ru, Mo, NiAl, CoSi and NbAs, a cutoff of 600 eV, 5 Å more vacuum or denser k-points in the self-consistent run moved r²SCAN's conductance by at most 1.3%, its excess energy by 0.2% and its work function by 0.09 eV (2%). Two other settings matter more. ", "lab_check": "The conductance hasn't been checked against measurements. The work functions missed our check, on 24 clean faces of ten elements, in films of 1.5 nm or more, against Derry, Kern and Worth's recommended values (as arXiv:1902.07811 quotes them). On average r²SCAN's were 0.28 eV (5.9%) off, PBEsol's 0.20 eV (4.2%) and RPBE's 0.41 eV (8.7%), mostly too low, where our mark was 5%. Their changes between faces were 38 to 43% off, against a mark of 35%, though about 89% had the right sign.", "doubts": ["Some of these results are doubtful; see the notes after them."], "results": {"r²SCAN": {"ballistic_conductance_along": {"[010]": {"in_quanta_of_2e2_over_h": 3.44, "per_area_of_the_cross_section_per_fOhm_m2": 0.182, "the_bulk's_per_fOhm_m2": 0.251, "over_the_bulk's": 0.725, "quanta_with_the_chemical_potential_shifted_by_eV": {"-0.2": 5.27, "-0.1": 4.04, "+0.1": 4.34, "+0.2": 3.38}, "percent_in_the_up_spin": 44, "conductivity_over_the_bulk's_if_all_states_had_one_lifetime": 0.28}}, "density_of_states_at_the_chemical_potential_per_eV_and_atom_of_the_conductor": 0.473, "the_bulk's_density_of_states": 0.239, "work_function_eV": 3.94, "excess_energy_eV_per_atom": 0.629, "excess_energy_per_nominal_surface_J_m2": 2.33, "moments_in_the_atoms'_spheres_muB": {"least": -0.08, "most": 1.26, "sum": 4.58}}, "PBEsol": {"lengths_scaled_by": 0.9945, "ballistic_conductance_along": {"[010]": {"in_quanta_of_2e2_over_h": 4.02, "per_area_of_the_cross_section_per_fOhm_m2": 0.215, "the_bulk's_per_fOhm_m2": 0.263, "over_the_bulk's": 0.818, "quanta_with_the_chemical_potential_shifted_by_eV": {"-0.2": 5.83, "-0.1": 5.07, "+0.1": 3.91, "+0.2": 3.88}, "percent_in_the_up_spin": 53, "conductivity_over_the_bulk's_if_all_states_had_one_lifetime": 0.281}}, "density_of_states_at_the_chemical_potential_per_eV_and_atom_of_the_conductor": 0.702, "the_bulk's_density_of_states": 0.261, "work_function_eV": 3.98, "excess_energy_eV_per_atom": 0.667, "excess_energy_per_nominal_surface_J_m2": 2.5, "moments_in_the_atoms'_spheres_muB": {"least": -0.02, "most": 0.48, "sum": 1.15}}, "RPBE": {"lengths_scaled_by": 1.0103, "ballistic_conductance_along": {"[010]": {"in_quanta_of_2e2_over_h": 4.16, "per_area_of_the_cross_section_per_fOhm_m2": 0.216, "the_bulk's_per_fOhm_m2": 0.252, "over_the_bulk's": 0.856, "quanta_with_the_chemical_potential_shifted_by_eV": {"-0.2": 6.02, "-0.1": 5.06, "+0.1": 3.12, "+0.2": 3.71}, "percent_in_the_up_spin": 52, "conductivity_over_the_bulk's_if_all_states_had_one_lifetime": 0.344}}, "density_of_states_at_the_chemical_potential_per_eV_and_atom_of_the_conductor": 0.668, "the_bulk's_density_of_states": 0.273, "work_function_eV": 3.83, "excess_energy_eV_per_atom": 0.559, "excess_energy_per_nominal_surface_J_m2": 2.03, "moments_in_the_atoms'_spheres_muB": {"least": -0.03, "most": 0.61, "sum": 2.89}}}, "agreement_on_the_conductance_per_area": {"[010]": {"range_across_methods_as_percent_of_their_mean": 17, "it_is": "below the bulk's in every method"}}, "inside_the_wire": {"about": "In r²SCAN. The shares of the conductance along [010] weigh each state by its projections on the atoms' spheres, which favour d orbitals.", "a_bond_joins_atoms_of_the_ideal_cut_within_A": 3.08, "percent_of_the_bulk's_bonds_lost": 18, "mean_change_in_a_bond's_length_percent": -0.1, "widest_distance_across_between_nuclei_A": 13.4, "percent_of_atoms_that_lost_a_bond": 58, "percent_of_the_conductance_on_those": 66}, "structure_in_r²SCAN": {"repeat_A": [[3.633, 0.0, 0.0]], "currents'_directions": {"[010]": [1.0, 0.0, 0.0]}, "atoms_A": [["Ti", 0.908, 5.645, 10.548], ["Si", 2.725, 6.772, 9.144], ["Si", 2.725, 5.75, 12.359], ["Si", 0.908, 8.222, 9.713], ["Ti", 2.725, 8.173, 11.522], ["Ti", 2.725, 4.33, 8.321], ["Si", 0.908, 3.2, 9.709], ["Ti", 2.725, 3.14, 11.516], ["Si", 0.908, 4.325, 12.931], ["Ti", 0.908, 6.887, 7.322], ["Ti", 0.908, 6.895, 13.75], ["Ti", 2.725, 9.303, 8.242], ["Si", 0.908, 9.378, 12.907], ["Si", 2.725, 1.612, 9.114], ["Si", 0.908, 4.342, 6.52], ["Ti", 2.725, 4.352, 14.734], ["Si", 2.725, 5.699, 5.968], ["Ti", 0.908, 10.633, 10.508], ["Ti", 0.908, 1.997, 7.304], ["Ti", 0.908, 1.926, 13.743], ["Ti", 0.908, 0.816, 10.809], ["Si", 2.725, 6.816, 15.602], ["Si", 2.725, 10.817, 12.542], ["Si", 0.908, 9.287, 6.35], ["Si", 2.725, 0.683, 12.481], ["Ti", 2.725, 9.233, 14.647], ["Ti", 2.725, 8.015, 5.094], ["Si", 2.725, 11.785, 9.148], ["Ti", 2.725, 3.115, 5.331], ["Si", 0.908, 8.159, 16.299], ["Si", 0.908, 3.013, 16.31], ["Ti", 0.908, 5.769, 4.266], ["Si", 2.725, 1.709, 15.687], ["Ti", 0.908, 5.492, 16.688], ["Si", 2.725, 10.681, 5.751], ["Ti", 0.908, 11.633, 7.476]], "their_moments_muB": [0.02, 0.0, 0.0, 0.0, -0.02, -0.07, -0.01, 0.05, 0.0, -0.08, -0.06, 0.01, 0.0, -0.01, -0.03, 0.12, -0.03, 0.04, 0.6, -0.02, 0.05, -0.02, 0.0, -0.02, 0.0, 0.14, 0.68, -0.02, 1.1, -0.02, -0.02, 1.26, 0.01, 0.71, 0.0, 0.22]}, "notes_on_the_results": {"doubts": ["It has moments in r²SCAN, unlike the bulk in these runs. r²SCAN tends to overestimate a metal's moments, so they may be too large or spurious.", "The methods differ by over half on the largest moment, which is part of their spread.", "In r²SCAN two starts ended in different states of the spins, and this is the lowest that we found."]}, "run_times": ["r²SCAN relaxation of a bulk crystal, in VASP, 2 runs (8 atoms): 117 to 236 s each on 16 vCPUs (AMD EPYC).", "r²SCAN bands of a bulk crystal, in VASP (8 atoms): 3,842 s on 32 vCPUs (AMD EPYC).", "PBEsol relaxation of a bulk crystal, in VASP, 2 runs (8 atoms): 34 to 178 s each on 16 vCPUs (Intel Xeon).", "PBEsol bands of a bulk crystal, in VASP (8 atoms): 1,099 s on 32 vCPUs (AMD EPYC).", "RPBE relaxation of a bulk crystal, in VASP, 2 runs (8 atoms): 49 to 155 s each on 16 vCPUs (AMD EPYC, Intel Xeon).", "RPBE bands of a bulk crystal, in VASP (8 atoms): 1,544 s on 32 vCPUs (AMD EPYC).", "PBEsol relaxation of a wire, in VASP, 2 runs (36 atoms): 1,422 to 1,643 s each on 32 vCPUs (AMD EPYC).", "r²SCAN relaxation of a wire, in VASP, 2 runs (36 atoms): 4,666 to 6,123 s each on 32 vCPUs (AMD EPYC, Intel Xeon).", "r²SCAN single point of a wire, in VASP, 3 runs (36 atoms): 1,443 to 7,652 s each on 32 vCPUs (AMD EPYC, Intel Xeon).", "r²SCAN relaxation of a wire, in VASP, which ended unfinished (36 atoms): 9,663 s on 32 vCPUs (AMD EPYC).", "r²SCAN bands of a wire, in VASP, 2 runs (36 atoms): 9,303 to 22,353 s each on 32 vCPUs (AMD EPYC).", "r²SCAN single point of a bulk crystal, in VASP (8 atoms): 551 s on 16 vCPUs (AMD EPYC).", "PBEsol bands of a wire, in VASP, 2 runs (36 atoms): 14,135 to 20,021 s each on 32 vCPUs (AMD EPYC, Intel Xeon).", "PBEsol single point of a wire, in VASP, 2 runs (36 atoms): 2,285 to 2,352 s each on 32 vCPUs (AMD EPYC, Intel Xeon).", "PBEsol single point of a bulk crystal, in VASP (8 atoms): 290 s on 16 vCPUs (Intel Xeon).", "RPBE bands of a wire, in VASP, 2 runs (36 atoms): 3,395 to 4,782 s each on 32 vCPUs (AMD EPYC).", "RPBE single point of a wire, in VASP, 2 runs (36 atoms): 928 to 1,587 s each on 32 vCPUs (AMD EPYC).", "RPBE single point of a bulk crystal, in VASP (8 atoms): 220 s on 16 vCPUs (Intel Xeon).", "r²SCAN relaxation and then bands of a wire, in VASP (36 atoms): 11,114 s on 32 vCPUs (AMD EPYC)."]}